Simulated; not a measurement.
{"formula": "Cu2GeS3", "space_group": "Cc", "property": "point defect", "of": {"defect": "S on Ge's site"}, "method": {"name": "HSE06 supercell at one k-point, with the atoms held where r²SCAN left them after a search in PBEsol, and corrected for its size", "program": "VASP 6.6.1, with our DFT code for the band gap and the permittivities, and pydefect 0.10.1 for the correction", "known_error": "This sort of defect wasn't checked systematically, but donors' levels deeper than 0.1 eV were 0.3 eV from measured ones on average, and anion vacancies' 0.5 eV."}, "notes": ["Charges from +2 to −2 were calculated, in a supercell of 48 atoms whose images lie 9.8 Å apart. There, at one mean-value k-point, away from Γ, VASP relaxed 17 defect structures with PBEsol, and then, with r²SCAN, the best at each charge that the defect held. A relaxation stops, often at its first step in the second functional, once it is predicted to gain under 4 meV more in the first or 8 meV in the second, and that gain is counted. One that runs out of steps may have up to 50 meV left. The size correction (after Kumagai and Oba) uses a static permittivity of 10.9 to 13.5 by axis, from our DFT code's perturbation theory with r²SCAN. That functional gives this crystal a direct gap of only 0.43 eV, so the permittivity is a rough one, from a coarse k-mesh that avoids the points of high symmetry.", "Only the nearest neighbours are listed, so longer bonds may be left out.", "The remaining notes are on the crystal's structure and ground state.", "r²SCAN puts Cu's and Ag's filled d levels too high, so such a compound's gap is typically 0.6 to 1.1 eV too narrow, and can close."], "caution": "Some of these results are doubtful; see the notes after them.", "values": {"host_band_gap_eV": 1.19, "stable_charges": [0, -1, -2], "further_charges_may_be_stable": true, "transition_levels": [{"charges": "0/-1", "above_valence_band_eV": 0.44, "below_conduction_band_eV": 0.76}, {"charges": "-1/-2", "above_valence_band_eV": 1.03, "below_conduction_band_eV": 0.16}]}, "structure": {"cell": {"a": 6.423, "b": 11.211, "c": 6.443, "beta": 109.05}, "sites": [["Cu", "4a", 0, 0.0848, 0], ["Cu", "4a", 0.0043, 0.2521, 0.4993], ["Ge", "4a", 0.02, 0.4126, 0.0186], ["S", "4a", 0.3796, 0.0824, 0.1328], ["S", "4a", 0.3807, 0.2471, 0.6259], ["S", "4a", 0.384, 0.4155, 0.1243]], "relaxed_in": "r²SCAN", "starting_structure": "a calculated one from the Materials Project"}, "ground_state": {"method": "r²SCAN", "program": "our DFT code", "energy_above_hull_meV_per_atom": 9, "magnetic_order": "none"}, "notes_on_the_results": {"notes": ["VASP then ran HSE06 on three of the defect's structures and on the perfect cell, with the atoms held. Those are the states that were stable in r²SCAN or might become so, and the hybrid hasn't tested any other charge. The valence-band top is the perfect cell's highest level, moved by r²SCAN's step from its k-point to the true top, and the gap of 1.2 eV is HSE06's by our DFT code.", "As the Fermi level rises through the gap, the defect's charge goes from 0 to −1, then −2. (0/−1) lies 0.44 eV above the valence-band top and 0.76 eV below the conduction-band bottom. (−1/−2) lies 1.03 eV above the valence-band top and 0.16 eV below the conduction-band bottom. No positive state was found to be stable in the gap.", "Counting from the valence-band top, the study from r²SCAN's energies, in the same gap, has (0/−1) at 0.83 eV. Not all of that study's levels are settled.", "At a charge of 0, it has 2 S at 2.06 Å, where Ge had 4 S at 2.21 to 2.35 Å (of which 2 S are now 2.85 to 2.95 Å away), and lies 0.4 Å off the site. At a charge of −1, with one unpaired electron and 43% of the atoms' spin on two S, it has 2 S at 2.08 Å, where Ge had 4 S at 2.21 to 2.35 Å (of which 2 S are now 2.90 to 3.00 Å away), and lies 0.5 Å off the site. At a charge of −2, it has 2 S at 2.11 Å, where Ge had 4 S at 2.21 to 2.35 Å (of which 2 S are now 2.85 to 3.15 Å away), and lies 0.8 Å off the site.", "That near the conduction-band bottom, and at so high a charge, (−1/−2) may not lie in the gap at all, given the error of the correction for the cell's size.", "The study in r²SCAN has this doubt. By a count of its electrons it could be a donor, but no run at a positive charge gave a state that is counted. r²SCAN's valence band lies above HSE06's, and may cover a donor level. So any level near that band may be wrong, and a positive charge may be stable."]}, "run_times": {"this_property": ["Our DFT code, r²SCAN single point (12 atoms, 36 k-points): 11 s on 4 vCPUs (AMD EPYC).", "Our DFT code, HSE06 single point with band energies (12 atoms, 80 k-points, bands at 3 k-points): 2.4 min on 16 vCPUs (AMD EPYC).", "Our DFT code, r²SCAN single point with band energies (12 atoms, 100 k-points, bands at 4 k-points): 19 s on 4 vCPUs (AMD EPYC).", "Our DFT code, r²SCAN DFPT permittivity and Born charges with their ground state (12 atoms, 36 k-points): 2.9 min on 16 vCPUs (AMD EPYC).", "Our DFT code, r²SCAN DFPT Γ-point phonons with their ground state (12 atoms, 36 k-points): 16 min on 16 vCPUs (AMD EPYC).", "pydefect, finite-size charge corrections, 16 runs: 2 to 4 s each on 4 vCPUs (AMD EPYC), summing to 46 s.", "Its runs, timed or not, include those on the perfect crystal, and the semilocal search for the defect's structures."]}}